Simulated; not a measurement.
{"formula": "KNO3", "space_group": "Pnma", "property": "band gap", "method": {"name": "HSE06, without phonons or spin–orbit coupling, but for the values that name the coupling", "program": "dft", "known_error": "In our tests on crystals other than halides to which it gave 4 to 6 eV, HSE06 missed 14 measured band gaps by 0.4 eV on average, nearly always too narrow, and 28 edges of absorption by as much, either way."}, "notes": ["The nitrate ion also absorbs light near 4.1 eV, by an excitation within the ion, which a band gap leaves out (in water at 303 nm: Holliman et al., 2017, Sci. Rep. 7, 11105).", "HSE06's band edges were sought on its k-mesh, at points where the ground state's bands lie at or near their edges, and where its own levels pointed to a narrower gap. So a place that symmetry doesn't fix is usually taken from those bands, and is only rough.", "Coordinates of k are in the reciprocal axes of the conventional cell."], "structure": {"cell": {"a": 7.464, "b": 5.573, "c": 6.733}, "sites": [["K", "4c", 0.0149, 0.25, 0.1887], ["N", "4c", 0.153, 0.25, 0.6308], ["O", "4c", 0.0548, 0.25, 0.7807], ["O", "8d", 0.2011, 0.0554, 0.5531]], "relaxed_in": "r²SCAN", "starting_structure": "a calculated one from the Materials Project"}, "values": {"band_gap_eV": 5.48, "gap_type": "indirect, but nearly direct", "valence_top_at": "near k = (0.27, 0, 0)", "conduction_bottom_at": "Γ", "least_direct_gap_eV": 5.49, "least_direct_gap_at": "Γ", "band_gap_with_spin_orbit_eV": 5.48}, "ground_state": {"method": "r²SCAN", "program": "dft", "energy_above_hull_meV_per_atom": 0, "band_gap_eV": 3.97, "magnetic_order": "none"}, "notes_on_the_results": {"notes": ["At their nearest, the two edges' k-points lie 0.22 Å⁻¹ apart.", "Spin–orbit coupling doesn't change the gap in r²SCAN on this structure, and so is taken not to change HSE06's."]}, "run_times": {"this_property": ["HSE06 single point with band energies (20 atoms, 24 k-points, bands at 7 k-points): 10 s on 16 vCPUs (AMD EPYC).", "r²SCAN+SOC single point with band energies (20 atoms, 36 k-points, with a search for the band edges over many further k-points): 14 s on 16 vCPUs (AMD EPYC).", "Together these used 6.4 vCPU-minutes.", "Of these, the runs added for a study of the band edges with spin–orbit coupling (methods run: r²SCAN+SOC) used 3.7 vCPU-minutes.", "A calculation may also rest on runs that weren't added for it."]}}